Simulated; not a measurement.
{"formula": "Li4TcH5", "space_group": "I4/m", "property": "effective masses", "method": {"name": "r²SCAN without spin–orbit coupling or phonons, as the bare bands' conductivity masses, averaged over each edge's carriers at 300 K", "program": "The DFT code and BoltzTraP2 26.3.1"}, "notes": ["A carrier's mass is the harmonic mean over directions.", "The distance to the next band is the least at one k-point, among the states within 0.1 eV of the edge.", "Coordinates of k are in the reciprocal axes of the conventional cell."], "caution": "Some of these results are doubtful; see the notes after them.", "structure": {"cell": {"a": 6.56, "c": 3.745}, "sites": [["Li", "8h", 0.2159, 0.3782, 0], ["Tc", "2a", 0, 0, 0], ["H", "2b", 0, 0, 0.5], ["H", "8h", 0.0607, 0.7342, 0]], "relaxed_in": "r²SCAN", "starting_structure": "a calculated one from the Alexandria database"}, "values": {"electron_mass_mₑ": 0.85, "electron_masses_by_direction_mₑ": {"in the ab plane": 6.7, "along c": 0.31}, "electron_density_of_states_mass_mₑ": 3.1, "effective_density_of_conduction_states_at_300_K_per_cm3": 1.4e+20, "conduction_bottom_at": "near k = (0, 0, 0.53)", "distance_to_the_next_conduction_band_eV": 0.78, "hole_mass_mₑ": 1.7, "hole_masses_by_direction_mₑ": {"in the ab plane": 3.4, "along c": 0.89}, "hole_density_of_states_mass_mₑ": 5.1, "effective_density_of_valence_states_at_300_K_per_cm3": 2.9e+20, "valence_top_at": "zone-boundary point k = (0.5, 0.5, 0)", "distance_to_the_next_valence_band_eV": 0.0}, "ground_state": {"method": "r²SCAN", "program": "dft", "energy_above_hull_meV_per_atom": 0, "magnetic_order": "none"}, "notes_on_the_results": {"notes": ["The gap of these bands, 0.96 eV, is well under HSE06's with spin–orbit coupling, 2.05, so their edges may be other states than the real ones, or have other shapes.", "The remaining notes are on the crystal's structure and ground state.", "At its size, the gap in r²SCAN is typically 20 to 40% too narrow, by our tests, and can be under half the real one."], "on_the_method": {"known_error": "These bands' gap is far from HSE06's, which our tests don't cover, and a light band's mass can then be off by a factor of two or more."}}, "run_times": {"this_property": ["r²SCAN single point with band energies, 3 runs (10 atoms, 108 k-points): from 8 s (bands at 112 k-points) to 12 s (bands at 283 k-points) on 4 vCPUs (Intel Xeon), summing to 29 s.", "r²SCAN single point with band energies, 2 runs (10 atoms, 108 k-points, bands at 320 k-points): 6 to 8 s each on 16 vCPUs (Intel Xeon).", "BoltzTraP2, band interpolation and Boltzmann transport (10 atoms, 3 bands, 610 irreducible k-points): 9 s on 4 vCPUs (Intel Xeon).", "Together these used 6.3 vCPU-minutes."]}}